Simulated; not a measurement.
{"formula": "EuRu4Sb12", "space_group": "Im-3", "property": "orbital make-up of the electronic states", "method": {"name": "r²SCAN, with Löwdin's projections of the states", "program": "our DFT code", "known_error": "In our tests on 61 crystals, our DFT code and VASP agreed within 0.05 eV on a centre and 1 point on a share nine times in ten, but another choice of orbitals often changes a share by 10 to 60% of itself, and typically moves a centre by 0.1 eV, or by 0.3 for an early metal's d and 0.7 for a metal's p."}, "notes": ["Our DFT code projects the states on free atoms' orbitals, made orthogonal by Löwdin's method, and our own script averages over energy, so counts and shares are approximate.", "A shell's centre is the mean energy of the middle 80% of its filled states, over all its element's atoms, and its marks are the means around their 10% and 90% points. Its count includes its share of the bonds, so a formally empty shell has one too.", "Energies are from the Fermi level, and states are counted down to −12 eV, or −17 for Eu 5d, Sb 5s and Sb 5p. A shell may have gaps between its marks, so its centre is a mean and needn't be a level. Weight in a distant band can pull a mark far out, and the centre too.", "Densities of states are of both spins, and are converged to about 5%, except beside narrow peaks and in dips. Those at the Fermi level are averaged over about 0.1 eV, so beside a steep edge they take in its tail.", "The rest of the states lies in shells that aren't named, such as most elements' outer s, or in no orbital, as between the atoms. Most metals' empty p shells aren't projected on, so their neighbours' counts and shares take in part of that weight.", "The d shell of Eu is wide enough to take in part of the neighbours' states, so its weight in the filled states and at the Fermi level can be too high.", "These states are calculated without spin–orbit coupling, which would split Eu 4f and Sb 5p.", "The remaining notes are on the crystal's structure and ground state.", "r²SCAN puts Eu's filled 4f levels too high, which narrows the gap of a compound of divalent Eu or closes it, and its volume can be 5% too small.", "r²SCAN can choose the wrong magnetic order in a metal."], "caution": "The crystal's structure or ground state is in some doubt; see the notes after the results.", "structure": {"cell": {"a": 9.341}, "sites": [["Eu", "2a", 0, 0, 0], ["Ru", "8c", 0.25, 0.25, 0.25], ["Sb", "24g", 0, 0.1581, 0.3421]], "relaxed_in": "r²SCAN", "starting_structure": "a calculated one from the Materials Project"}, "values": {"filled_shells": {"Eu 5d": {"electrons_per_atom": 1.7, "centre_eV": null, "lower_mark_eV": null, "upper_mark_eV": -0.6}, "Eu 4f": {"electrons_per_atom": 6.9, "centre_eV": -0.48, "lower_mark_eV": -0.6, "upper_mark_eV": -0.3}, "Ru 4d": {"electrons_per_atom": 7.6, "centre_eV": -1.82, "lower_mark_eV": -4.3, "upper_mark_eV": -0.4}, "Sb 5s": {"electrons_per_atom": 1.6, "centre_eV": -9.04, "lower_mark_eV": -11.1, "upper_mark_eV": -4.9}, "Sb 5p": {"electrons_per_atom": 3.2, "centre_eV": -2.76, "lower_mark_eV": -6.5, "upper_mark_eV": -0.5}}, "states_at_the_fermi_level_per_eV_per_atom": 0.57, "mean_states_per_eV_per_atom_in_ranges_from_the_fermi_level": {"−1.5 to 0 eV": 1.34, "−0.3 to 0 eV": 1.02, "0 to 0.3 eV": 0.37, "0 to 1.5 eV": 0.13}, "shares_at_the_fermi_level_percent": {"Sb 5p": 52, "Ru 4d": 32, "Eu 4f": 10, "Sb 5s": 1, "Eu 5d": 1, "the rest": 3}, "states_at_the_fermi_level_per_eV_per_atom_of_its_element": {"Eu 5d": 0.11, "Eu 4f": 0.98, "Ru 4d": 0.78, "Sb 5s": 0.011, "Sb 5p": 0.42}}, "ground_state": {"method": "r²SCAN", "program": "our DFT code", "energy_above_hull_meV_per_atom": 0, "magnetic_order": "ferromagnetic", "kind_of_order_is_decided_in_this_method": false}, "notes_on_the_results": {"notes": ["Part of Eu 5d lies far down, among the s bands, which pull its lower mark down to −9.8 eV, and can pull its centre too, which comes out at −3.60 eV, so neither is given as a value.", "Within 1.5 eV of the Fermi level the density of states, per eV and atom and averaged over about 0.1 eV, is highest (2.28) at −0.50 eV. It stays above half of that from −0.68 to −0.18 eV. Unaveraged, it is under 0.002, as in a gap or a very light band, from about +0.89 to +1.19 eV.", "The remaining notes are on the crystal's structure and ground state.", "The magnetic order is undecided, since the lowest states are too close to rank with confidence."]}, "run_times": {"this_property": ["Our DFT code, r²SCAN single point with density of states (17 atoms, 6×6×6 k-mesh, 10×10×10 k-mesh for the density of states, spin-polarised): 79 s on 16 vCPUs (AMD EPYC)."]}}